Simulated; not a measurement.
{"formula": "Pr2Co3Ge5", "space_group": "Ibam", "property": "electric field gradients and quadrupole couplings", "method": {"name": "r²SCAN", "program": "our DFT code", "known_error": "In our tests on 74 crystals, none a known magnet or with a U, 83 quadrupole couplings lay typically 10% from the measured ones, but small ones can be far off, and in four salts with nearly degenerate d orbitals Fe's Mössbauer splittings were mostly 1.6 to 3 times too large."}, "notes": ["The gradients are for atoms at rest. Vzz is the tensor's principal value of largest size. A coupling is the size of eQVzz/h, for the isotope's tabulated quadrupole moment Q (Stone, IAEA, INDC(NDS)-0833, 2021). A site's number counts its element's sites in the structure's order.", "The gradients are those of the magnetic state, whose order, uneven filling of the orbitals or slight distortion can give a site a gradient or an asymmetry that the structure's symmetry forbids. Where it makes a site's atoms differ, the largest is given. An NQR line leaves out the hyperfine field of that order, which would split it.", "In our tests on five metals of lanthanides with 4f in the core, each relaxed in both codes, our DFT code's and VASP's gradients at atoms other than the lanthanide and Pt differed by up to a quarter, and small ones and their asymmetries by more.", "Any hyperfine field from the 4f moments of Pr is left out.", "The remaining notes are on the crystal's structure and ground state.", "Pr is calculated as trivalent, with its 4f electrons held in the core, so their moment and levels are left out. Its PAW file is pslibrary's, regenerated with an added f projector that was set by agreement with VASP.", "r²SCAN puts the magnetic metals Cr, Fe and Co too low in energy beside many of their compounds, so one that has been made can seem unstable, most of all where that element is among its competing phases.", "r²SCAN can give a metal moments that are too large, or that the real one lacks, and can choose the wrong order."], "caution": "Some of these results are doubtful; see the notes after them.", "values": {"sites": {"Pr": {"Vzz_1e21_V_per_m2": null}, "Co1": {"Vzz_1e21_V_per_m2": 5.99, "asymmetry": 0.68, "Vzz_axis": "along b", "isotope": "59Co", "quadrupole_coupling_size_MHz": 60.9, "highest_NQR_line_MHz": 12.4}, "Co2": {"Vzz_1e21_V_per_m2": -2.28, "asymmetry": 0.55, "Vzz_axis": "along a (towards a neighbouring Ge)", "isotope": "59Co", "quadrupole_coupling_size_MHz": 23.1, "highest_NQR_line_MHz": 4.8}, "Ge1": {"Vzz_1e21_V_per_m2": 5.68, "asymmetry": 0.33, "isotope": "73Ge", "quadrupole_coupling_size_MHz": 26.9, "highest_NQR_line_MHz": 4.44}, "Ge2": {"Vzz_1e21_V_per_m2": -10.9, "asymmetry": 0.58, "isotope": "73Ge", "quadrupole_coupling_size_MHz": 51.9, "highest_NQR_line_MHz": 8.41}, "Ge3": {"Vzz_1e21_V_per_m2": -11.2, "asymmetry": 0.43, "isotope": "73Ge", "quadrupole_coupling_size_MHz": 53.0, "highest_NQR_line_MHz": 8.7}}}, "structure": {"cell": {"a": 9.758, "b": 11.871, "c": 5.913}, "sites": [["Pr", "8j", 0.2392, 0.3676, 0], ["Co", "4a", 0, 0, 0.25], ["Co", "8j", 0.1079, 0.6355, 0], ["Ge", "4b", 0.5, 0, 0.25], ["Ge", "8g", 0, 0.2376, 0.25], ["Ge", "8j", 0.1558, 0.0997, 0]], "relaxed_in": "r²SCAN", "starting_structure": "a calculated one from the Materials Project"}, "ground_state": {"method": "r²SCAN", "program": "our DFT code", "energy_above_hull_meV_per_atom": 11, "magnetic_order_without_4f_moments": "ferromagnetic", "kind_of_order_is_decided_in_this_method": false}, "notes_on_the_results": {"notes": ["In 10²¹ V/m², Vzz comes out as +1.05 (asymmetry 0.67) at Pr. That isn't given as a value, since the 4f electrons are frozen as a round shell, which leaves out their own gradient.", "By Löwdin's projections, Co1's d orbitals hold 7.91 electrons, and dxy + dx²−y² − (dxz + dyz)/2 − dz² is +0.14, with z along the axis of Vzz; Co2's d orbitals hold 8.02 electrons, and dxy + dx²−y² − (dxz + dyz)/2 − dz² is −0.09, with z along the axis of Vzz. These counts move charge from anions to cations, so they compare only between sites with like neighbours, and to about 0.03 electron. A positive imbalance makes Vzz more positive, but uneven p orbitals, which aren't counted, often outweigh it.", "At Ge1, Ge2 and Ge3, a coarser mesh of k-points may change the gradient by up to a quarter, or by 0.04 × 10²¹ V/m² where it is small.", "The remaining notes are on the crystal's structure and ground state.", "The magnetic order is undecided, since the lowest states are too close to rank with confidence."]}, "run_times": {"this_property": ["Our DFT code, r²SCAN single point with electric field gradients, 2 runs (20 atoms, spin-polarised): 2.0 min (288 k-points) and 3.1 min (576 k-points) on 16 vCPUs.", "Our DFT code, r²SCAN single point (20 atoms, 320 k-points, spin-polarised): 1.9 min on 16 vCPUs (AMD EPYC).", "Together these used 1.9 vCPU-hours."]}}